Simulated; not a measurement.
{"material": "amorphous Sr₀.₇Hf₀.₃O₁.₃ on InGaSb₂", "family": "amorphous insulators on silicon, germanium and other cubic channels", "design": {"channel": "InGaSb2", "host": "Sr", "guest": "Hf", "share": 0.3, "nitrogen": 0}, "what": "one periodic stack of amorphous Sr₀.₇Hf₀.₃O₁.₃ and InGaSb₂(001), with two interfaces", "formula": "Ga24Hf21In24Sr49O103Sb40", "method": "A stack is periodic, with two abrupt interfaces on InGaSb₂(001), and has no native oxide, interlayer, hydrogen or fixed charge. Both of the channel's faces end in Ga and In. The insulator has just enough extra anions to take the electrons of the faces' cut bonds. The channel is an unstrained, ordered cell of eight atoms, and not a random alloy. The insulator was melted and quenched between the faces by the learned potential PET-MAD, with every mass set to 25 u, under restraints that keep the channel whole, its back bonds free of anions, the anions apart and the film unpolarised. Then r²SCAN relaxed it for up to about eight steps at one k-point, with the channel's inner planes held, and lined up the two sides by the potentials at their atoms. The insulator's edges are medians over 6 cells of the glass alone, which PET-MAD quenched and r²SCAN relaxed. They are from PBE0 with 1/ε∞ of exact exchange, in one snapshot of PET-MAD's zero-point and 300 K vibrations. The channel's edges are HSE06's at r²SCAN's lattice, with the valence edge raised as spin–orbit coupling raises r²SCAN's. The code is our DFT code, but for the channel's lattice and spin–orbit shift and the glass's ε∞, which are VASP's.", "check_against_measurements": {"summary": "This method failed its check, against internal photoemission from one group on 12 channels and photoemission from seven groups on silicon. Between channels, a change in the insulator's conduction edge over the channel's valence edge was 0.68 eV off (root mean square), where 0.5 was allowed and predicting no change gives 0.70. A change of insulator was 0.69 eV off for electrons, against 0.64, and 0.87 for holes, against 0.92. Without silica, both were about twice as far off as predicting no change. Against internal photoemission, the conduction edges of insulators other than silica lay 0.5 eV too low on silicon, on average, and 0.5 eV too high on germanium. Barriers for holes were 0.7 eV too high on average, and Al₂O₃'s and HfO₂'s on silicon 0.9 to 2.3 eV too high. Nine of the alloy channels weren't compared, SiGe among them. The channel's gap, which the barrier for electrons subtracts, is unchecked, as are the density, the permittivity and the bonds.", "properties": {}}, "caveats": ["The potential feels no long-range field, and it sets where the ions near the interface end up, and so the interface's dipole. Melting eight pairs again in r²SCAN moved their mean barriers by up to 0.7 eV, and the standard errors leave that out.", "A stack has a gap if r²SCAN gives it over 0.3 eV at its one k-point. The others are averaged in, and the mean is unsound if they are the majority.", "By our own rule, a cell is partly crystallised if its cations' strongest Bragg peak is over half a perfect crystal's. Glassy ones have 0.15 to 0.4 of it, and some lie between.", "The hybrid's gaps of these glasses can miss those of real films by about 2 eV either way. Silica's is 9.9 eV against a measured 8.9 (Afanas'ev and Stesmans, 2000)."], "caution": "Some of these results are doubtful; see the notes after them.", "this_stack": {"electron_barrier_ev": 2.835, "hole_barrier_ev": 2.368, "r2scan_gap_at_one_k_point_ev": 1.053}, "mean_of_all_stacks": {"electron_barrier_ev": 2.58, "hole_barrier_ev": 2.623, "percent_with_a_gap": 90.0}, "partly_crystallised": false, "strongest_bragg_peak_of_the_cations": 0.188, "mean_atom_of_the_channel_faces": {"bonds_to_insulator_anions": 2.0, "bonds_to_insulator_cations": 0.062, "bonds_along_the_face": 0.0, "share_with_under_four_bonds": 0.062}, "largest_force_left_ev_angstrom": 0.73, "quench_ps": 13.8, "structure_from_learned_potential": {"lattice_angstrom": [[12.697, 0.0, 0.0], [0.0, 12.697, 0.0], [0.0, 0.0, 36.35]], "sites_fractional": [["Ga", 0.0532, 0.0025, 0.4471], ["In", 0.2116, 0.2352, 0.4429], ["Ga", 0.9639, 0.476, 0.4496], ["In", 0.2859, 0.7664, 0.4275], ["Ga", 0.465, 0.9924, 0.4378], ["In", 0.7942, 0.2714, 0.4201], ["Ga", 0.5056, 0.5204, 0.4338], ["In", 0.7039, 0.7373, 0.4427], ["Sb", 0.0972, 0.3767, 0.398], ["Sb", 0.3699, 0.137, 0.395], ["Sb", 0.1211, 0.8744, 0.3936], ["Sb", 0.3926, 0.6232, 0.3853], ["Sb", 0.6128, 0.3728, 0.3934], ["Sb", 0.9147, 0.1108, 0.3925], ["Sb", 0.6077, 0.8848, 0.3953], ["Sb", 0.8745, 0.6304, 0.4031], ["Ga", 0.0034, 0.2502, 0.3485], ["In", 0.251, 0.0036, 0.3493], ["Ga", 0.9922, 0.7459, 0.352], ["In", 0.2409, 0.4906, 0.3507], ["Ga", 0.4968, 0.2489, 0.3493], ["In", 0.7551, 0.0032, 0.3516], ["Ga", 0.5088, 0.7575, 0.3473], ["In", 0.752, 0.505, 0.352], ["Sb", 0.1164, 0.125, 0.3056], ["Sb", 0.3836, 0.375, 0.3056], ["Sb", 0.1164, 0.625, 0.3056], ["Sb", 0.3836, 0.875, 0.3056], ["Sb", 0.6164, 0.125, 0.3056], ["Sb", 0.8836, 0.375, 0.3056], ["Sb", 0.6164, 0.625, 0.3056], ["Sb", 0.8836, 0.875, 0.3056], ["Ga", 0.0, 0.0, 0.262], ["In", 0.25, 0.25, 0.262], ["Ga", 0.0, 0.5, 0.262], ["In", 0.25, 0.75, 0.262], ["Ga", 0.5, 0.0, 0.262], ["In", 0.75, 0.25, 0.262], ["Ga", 0.5, 0.5, 0.262], ["In", 0.75, 0.75, 0.262], ["Sb", 0.1164, 0.375, 0.2183], ["Sb", 0.3836, 0.125, 0.2183], ["Sb", 0.1164, 0.875, 0.2183], ["Sb", 0.3836, 0.625, 0.2183], ["Sb", 0.6164, 0.375, 0.2183], ["Sb", 0.8836, 0.125, 0.2183], ["Sb", 0.6164, 0.875, 0.2183], ["Sb", 0.8836, 0.625, 0.2183], ["Ga", 0.0, 0.25, 0.1747], ["In", 0.25, 0.0, 0.1747], ["Ga", 0.0, 0.75, 0.1747], ["In", 0.25, 0.5, 0.1747], ["Ga", 0.5, 0.25, 0.1747], ["In", 0.75, 0.0, 0.1747], ["Ga", 0.5, 0.75, 0.1747], ["In", 0.75, 0.5, 0.1747], ["Sb", 0.1164, 0.125, 0.131], ["Sb", 0.3836, 0.375, 0.131], ["Sb", 0.1164, 0.625, 0.131], ["Sb", 0.3836, 0.875, 0.131], ["Sb", 0.6164, 0.125, 0.131], ["Sb", 0.8836, 0.375, 0.131], ["Sb", 0.6164, 0.625, 0.131], ["Sb", 0.8836, 0.875, 0.131], ["Ga", 0.9964, 0.0003, 0.0873], ["In", 0.2446, 0.2585, 0.087], ["Ga", 0.9963, 0.5031, 0.0867], ["In", 0.2504, 0.7526, 0.0856], ["Ga", 0.4928, 0.0053, 0.0886], ["In", 0.7451, 0.2579, 0.0859], ["Ga", 0.4942, 0.5034, 0.0871], ["In", 0.7471, 0.7565, 0.087], ["Sb", 0.1157, 0.3848, 0.0401], ["Sb", 0.3783, 0.1311, 0.0451], ["Sb", 0.1155, 0.882, 0.0418], ["Sb", 0.3884, 0.6351, 0.0382], ["Sb", 0.5987, 0.3776, 0.042], ["Sb", 0.8821, 0.1278, 0.0432], ["Sb", 0.6156, 0.8909, 0.0448], ["Sb", 0.8797, 0.63, 0.0431], ["Ga", 0.01, 0.2327, 0.9986], ["In", 0.2204, 0.0436, 0.0006], ["Ga", 0.0119, 0.7471, 0.9977], ["In", 0.2263, 0.538, 0.9946], ["Ga", 0.4927, 0.2401, 0.9967], ["In", 0.7097, 0.0513, 0.0013], ["Ga", 0.535, 0.7555, 0.9969], ["In", 0.7, 0.5376, 0.004], ["O", 0.1964, 0.2006, 0.8096], ["O", 0.2132, 0.2556, 0.5828], ["Sr", 0.3274, 0.3035, 0.767], ["Hf", 0.1245, 0.8295, 0.6445], ["O", 0.6391, 0.3802, 0.5112], ["O", 0.4173, 0.2805, 0.9576], ["Sr", 0.9521, 0.4862, 0.9703], ["O", 0.9232, 0.7204, 0.5346], ["O", 0.2728, 0.4885, 0.943], ["Hf", 0.239, 0.5774, 0.895], ["O", 0.1028, 0.4635, 0.672], ["O", 0.1235, 0.2274, 0.8862], ["O", 0.4898, 0.8277, 0.9564], ["O", 0.7187, 0.0531, 0.7383], ["O", 0.5161, 0.5671, 0.6315], ["O", 0.2603, 0.3038, 0.4919], ["O", 0.0429, 0.4958, 0.5981], ["Hf", 0.0025, 0.077, 0.6203], ["O", 0.4742, 0.072, 0.4795], ["O", 0.8064, 0.9231, 0.818], ["Hf", 0.8255, 0.033, 0.7784], ["Hf", 0.2685, 0.792, 0.5713], ["Sr", 0.9401, 0.3927, 0.6445], ["O", 0.7567, 0.4626, 0.9565], ["O", 0.2868, 0.5318, 0.6292], ["Sr", 0.0723, 0.7249, 0.4872], ["O", 0.5725, 0.1762, 0.8874], ["O", 0.2983, 0.9869, 0.9556], ["Sr", 0.034, 0.1192, 0.8424], ["O", 0.6925, 0.125, 0.8073], ["O", 0.0422, 0.749, 0.7523], ["O", 0.7006, 0.7699, 0.5872], ["Sr", 0.9341, 0.015, 0.931], ["O", 0.4046, 0.2457, 0.6306], ["Sr", 0.6093, 0.5105, 0.8306], ["Sr", 0.2692, 0.5046, 0.5031], ["Sr", 0.5747, 0.0547, 0.5363], ["O", 0.6019, 0.61, 0.4596], ["O", 0.6795, 0.7971, 0.4947], ["O", 0.7533, 0.0246, 0.9473], ["Sr", 0.8074, 0.666, 0.7791], ["Hf", 0.5801, 0.1208, 0.7694], ["O", 0.2543, 0.6719, 0.7371], ["Sr", 0.0906, 0.0669, 0.7206], ["O", 0.1952, 0.9109, 0.6029], ["Sr", 0.9742, 0.7158, 0.9026], ["O", 0.1154, 0.1516, 0.9775], ["Sr", 0.0896, 0.2479, 0.5336], ["Sr", 0.434, 0.7387, 0.5039], ["O", 0.1343, 0.9536, 0.8351], ["O", 0.9143, 0.1597, 0.7874], ["O", 0.1838, 0.8388, 0.5271], ["Sr", 0.9038, 0.8179, 0.7064], ["O", 0.0215, 0.089, 0.5664], ["Hf", 0.3601, 0.2907, 0.5799], ["O", 0.3833, 0.4349, 0.5634], ["Sr", 0.0219, 0.5342, 0.8335], ["O", 0.9037, 0.3131, 0.5346], ["O", 0.4568, 0.4768, 0.4792], ["O", 0.5886, 0.2535, 0.7421], ["O", 0.472, 0.4263, 0.7941], ["O", 0.0383, 0.5255, 0.4884], ["O", 0.1382, 0.1044, 0.4694], ["Sr", 0.869, 0.0582, 0.5106], ["O", 0.5782, 0.058, 0.6838], ["O", 0.4292, 0.1847, 0.5496], ["O", 0.9383, 0.9612, 0.752], ["O", 0.6466, 0.676, 0.9814], ["Sr", 0.3368, 0.5785, 0.7984], ["O", 0.6042, 0.0296, 0.6012], ["O", 0.5377, 0.5988, 0.7478], ["Hf", 0.1333, 0.5724, 0.6311], ["O", 0.7054, 0.8048, 0.7425], ["O", 0.1393, 0.6705, 0.8644], ["O", 0.5249, 0.5991, 0.5497], ["O", 0.2618, 0.6736, 0.4723], ["O", 0.7106, 0.4429, 0.7767], ["Hf", 0.4005, 0.5809, 0.591], ["O", 0.8319, 0.6051, 0.7129], ["Sr", 0.726, 0.2381, 0.9301], ["Hf", 0.8094, 0.4583, 0.7323], ["O", 0.9828, 0.92, 0.6244], ["Sr", 0.8022, 0.2919, 0.8191], ["Sr", 0.264, 0.0778, 0.6083], ["O", 0.0157, 0.3328, 0.8317], ["O", 0.4069, 0.0141, 0.6395], ["O", 0.526, 0.821, 0.6894], ["O", 0.7732, 0.6856, 0.8998], ["Sr", 0.0695, 0.573, 0.7262], ["Sr", 0.0184, 0.8815, 0.5565], ["Sr", 0.2988, 0.8039, 0.9674], ["Sr", 0.4459, 0.4236, 0.9125], ["O", 0.9407, 0.8154, 0.9618], ["O", 0.8608, 0.163, 0.8856], ["O", 0.2005, 0.4283, 0.7998], ["Hf", 0.5495, 0.4372, 0.7466], ["O", 0.4018, 0.751, 0.8268], ["Sr", 0.5247, 0.3917, 0.6584], ["O", 0.7788, 0.1831, 0.4682], ["Sr", 0.6809, 0.5822, 0.5981], ["Sr", 0.7391, 0.8242, 0.9443], ["O", 0.5229, 0.9757, 0.7539], ["O", 0.2577, 0.8183, 0.677], ["Sr", 0.5004, 0.7147, 0.8868], ["O", 0.9385, 0.2981, 0.9621], ["Sr", 0.4582, 0.2769, 0.4896], ["O", 0.7374, 0.5924, 0.5315], ["Hf", 0.7679, 0.7922, 0.8562], ["Hf", 0.1822, 0.3258, 0.8456], ["Hf", 0.7735, 0.7688, 0.5379], ["O", 0.6698, 0.6979, 0.8242], ["Sr", 0.4742, 0.0163, 0.9324], ["O", 0.8194, 0.9179, 0.548], ["O", 0.8748, 0.3378, 0.7073], ["Hf", 0.1742, 0.806, 0.7275], ["O", 0.1451, 0.4497, 0.8806], ["Sr", 0.0422, 0.3126, 0.766], ["O", 0.9222, 0.5275, 0.9086], ["O", 0.3073, 0.717, 0.9129], ["O", 0.9004, 0.7066, 0.8347], ["Sr", 0.5107, 0.8552, 0.6149], ["Sr", 0.0023, 0.8501, 0.8076], ["O", 0.0793, 0.6867, 0.6694], ["Hf", 0.7747, 0.2955, 0.5054], ["O", 0.5945, 0.5388, 0.8968], ["Sr", 0.7184, 0.0381, 0.8692], ["O", 0.3416, 0.2912, 0.8715], ["O", 0.9901, 0.9302, 0.4833], ["O", 0.1196, 0.1283, 0.6506], ["O", 0.7209, 0.1777, 0.5376], ["O", 0.1023, 0.6445, 0.9763], ["Sr", 0.7748, 0.9403, 0.6126], ["Hf", 0.5287, 0.1172, 0.6373], ["Hf", 0.4434, 0.1776, 0.8572], ["O", 0.183, 0.2401, 0.7258], ["Sr", 0.9209, 0.5183, 0.5484], ["O", 0.8738, 0.1507, 0.6342], ["O", 0.6283, 0.2429, 0.6406], ["Sr", 0.3886, 0.9553, 0.7016], ["O", 0.762, 0.4097, 0.8701], ["Sr", 0.7618, 0.2596, 0.5947], ["Sr", 0.2937, 0.987, 0.5038], ["O", 0.2337, 0.9387, 0.7476], ["O", 0.3755, 0.7296, 0.6115], ["O", 0.3853, 0.0433, 0.87], ["O", 0.6018, 0.1583, 0.9788], ["O", 0.8694, 0.8833, 0.8897], ["O", 0.4513, 0.1584, 0.8017], ["O", 0.3628, 0.5424, 0.8672], ["Sr", 0.2359, 0.2623, 0.9358], ["Sr", 0.7313, 0.2055, 0.695], ["O", 0.6631, 0.4533, 0.7029], ["O", 0.6428, 0.8625, 0.8823], ["O", 0.3796, 0.8811, 0.4557], ["O", 0.9353, 0.4864, 0.7681], ["O", 0.0737, 0.8956, 0.6924], ["Hf", 0.755, 0.5281, 0.9064], ["Hf", 0.643, 0.9195, 0.71], ["Sr", 0.2229, 0.3118, 0.6691], ["Sr", 0.9637, 0.3317, 0.8957], ["Sr", 0.2588, 0.8272, 0.8614], ["Hf", 0.6063, 0.5328, 0.5099], ["O", 0.802, 0.442, 0.6038], ["O", 0.3938, 0.88, 0.5511], ["O", 0.4249, 0.4061, 0.7142], ["O", 0.3102, 0.648, 0.549], ["Sr", 0.6489, 0.6572, 0.6978], ["O", 0.141, 0.717, 0.6018], ["Sr", 0.3706, 0.6584, 0.6816], ["O", 0.8488, 0.3893, 0.4594], ["Sr", 0.2821, 0.0318, 0.8052], ["Sr", 0.5401, 0.7824, 0.7835], ["O", 0.7491, 0.8843, 0.673]]}, "structure_after_r2scan": {"lattice_angstrom": [[12.697, 0.0, 0.0], [0.0, 12.697, 0.0], [0.0, 0.0, 36.35]], "sites_fractional": [["Ga", 0.0612, 0.0043, 0.4484], ["In", 0.2292, 0.2289, 0.4412], ["Ga", 0.9766, 0.4654, 0.4496], ["In", 0.2851, 0.7604, 0.4288], ["Ga", 0.4658, 0.9826, 0.4384], ["In", 0.7981, 0.2705, 0.4187], ["Ga", 0.5152, 0.5269, 0.4341], ["In", 0.7205, 0.7358, 0.4423], ["Sb", 0.1066, 0.3694, 0.3979], ["Sb", 0.3793, 0.1294, 0.3936], ["Sb", 0.1227, 0.872, 0.3949], ["Sb", 0.397, 0.6245, 0.3853], ["Sb", 0.6167, 0.3739, 0.3937], ["Sb", 0.9185, 0.1104, 0.3912], ["Sb", 0.6124, 0.8792, 0.3962], ["Sb", 0.8833, 0.6248, 0.4026], ["Ga", 0.0057, 0.2517, 0.3478], ["In", 0.2504, 0.0021, 0.3496], ["Ga", 0.9931, 0.7463, 0.3523], ["In", 0.2435, 0.4921, 0.3513], ["Ga", 0.4995, 0.2504, 0.3491], ["In", 0.7543, 0.0028, 0.352], ["Ga", 0.5108, 0.7592, 0.3471], ["In", 0.7539, 0.5063, 0.3518], ["Sb", 0.1164, 0.125, 0.3056], ["Sb", 0.3836, 0.375, 0.3056], ["Sb", 0.1164, 0.625, 0.3056], ["Sb", 0.3836, 0.875, 0.3056], ["Sb", 0.6164, 0.125, 0.3056], ["Sb", 0.8836, 0.375, 0.3056], ["Sb", 0.6164, 0.625, 0.3056], ["Sb", 0.8836, 0.875, 0.3056], ["Ga", 0.0, 0.0, 0.262], ["In", 0.25, 0.25, 0.262], ["Ga", 0.0, 0.5, 0.262], ["In", 0.25, 0.75, 0.262], ["Ga", 0.5, 0.0, 0.262], ["In", 0.75, 0.25, 0.262], ["Ga", 0.5, 0.5, 0.262], ["In", 0.75, 0.75, 0.262], ["Sb", 0.1164, 0.375, 0.2183], ["Sb", 0.3836, 0.125, 0.2183], ["Sb", 0.1164, 0.875, 0.2183], ["Sb", 0.3836, 0.625, 0.2183], ["Sb", 0.6164, 0.375, 0.2183], ["Sb", 0.8836, 0.125, 0.2183], ["Sb", 0.6164, 0.875, 0.2183], ["Sb", 0.8836, 0.625, 0.2183], ["Ga", 0.0, 0.25, 0.1747], ["In", 0.25, 0.0, 0.1747], ["Ga", 0.0, 0.75, 0.1747], ["In", 0.25, 0.5, 0.1747], ["Ga", 0.5, 0.25, 0.1747], ["In", 0.75, 0.0, 0.1747], ["Ga", 0.5, 0.75, 0.1747], ["In", 0.75, 0.5, 0.1747], ["Sb", 0.1164, 0.125, 0.131], ["Sb", 0.3836, 0.375, 0.131], ["Sb", 0.1164, 0.625, 0.131], ["Sb", 0.3836, 0.875, 0.131], ["Sb", 0.6164, 0.125, 0.131], ["Sb", 0.8836, 0.375, 0.131], ["Sb", 0.6164, 0.625, 0.131], ["Sb", 0.8836, 0.875, 0.131], ["Ga", 0.9944, 0.0013, 0.0874], ["In", 0.2458, 0.2584, 0.0875], ["Ga", 0.9974, 0.5015, 0.0868], ["In", 0.2499, 0.7531, 0.0861], ["Ga", 0.4943, 0.004, 0.0893], ["In", 0.745, 0.2576, 0.086], ["Ga", 0.4933, 0.5035, 0.0869], ["In", 0.748, 0.7556, 0.0874], ["Sb", 0.1176, 0.3843, 0.0411], ["Sb", 0.3785, 0.1278, 0.0469], ["Sb", 0.11, 0.8769, 0.0428], ["Sb", 0.3856, 0.6345, 0.0392], ["Sb", 0.5978, 0.3755, 0.0423], ["Sb", 0.8815, 0.1285, 0.0434], ["Sb", 0.616, 0.8892, 0.046], ["Sb", 0.8777, 0.6259, 0.0439], ["Ga", 0.0154, 0.2329, 0.9997], ["In", 0.22, 0.036, 0.0044], ["Ga", 0.0047, 0.7433, 0.9981], ["In", 0.221, 0.5411, 0.9959], ["Ga", 0.4913, 0.2355, 0.9977], ["In", 0.7094, 0.0475, 0.0023], ["Ga", 0.5326, 0.751, 0.9995], ["In", 0.7025, 0.5327, 0.004], ["O", 0.1983, 0.1983, 0.8126], ["O", 0.2338, 0.2103, 0.5694], ["Sr", 0.3362, 0.2957, 0.7711], ["Hf", 0.1229, 0.8192, 0.646], ["O", 0.6557, 0.3766, 0.5101], ["O", 0.4156, 0.2759, 0.9588], ["Sr", 0.9532, 0.4861, 0.9689], ["O", 0.9363, 0.7131, 0.538], ["O", 0.2781, 0.513, 0.9446], ["Hf", 0.2375, 0.5822, 0.895], ["O", 0.1035, 0.4577, 0.6748], ["O", 0.1266, 0.2241, 0.8883], ["O", 0.4919, 0.8261, 0.959], ["O", 0.7179, 0.0443, 0.7383], ["O", 0.5212, 0.5583, 0.6301], ["O", 0.2863, 0.3002, 0.4873], ["O", 0.0496, 0.485, 0.5994], ["Hf", 0.9894, 0.0637, 0.6263], ["O", 0.477, 0.0623, 0.4797], ["O", 0.8013, 0.9191, 0.8181], ["Hf", 0.8251, 0.0303, 0.7788], ["Hf", 0.2718, 0.7852, 0.5738], ["Sr", 0.9466, 0.3788, 0.6442], ["O", 0.7588, 0.461, 0.956], ["O", 0.2897, 0.525, 0.633], ["Sr", 0.0815, 0.7121, 0.4914], ["O", 0.5745, 0.1647, 0.8893], ["O", 0.3008, 0.0002, 0.9567], ["Sr", 0.0345, 0.1171, 0.8436], ["O", 0.6989, 0.1273, 0.8064], ["O", 0.0406, 0.7429, 0.7533], ["O", 0.7025, 0.7616, 0.5857], ["Sr", 0.9264, 0.0045, 0.9326], ["O", 0.3981, 0.2367, 0.6287], ["Sr", 0.6003, 0.4955, 0.8327], ["Sr", 0.2746, 0.4911, 0.5042], ["Sr", 0.5757, 0.0464, 0.5366], ["O", 0.6083, 0.6195, 0.461], ["O", 0.7315, 0.8197, 0.4907], ["O", 0.7437, 0.0163, 0.948], ["Sr", 0.7906, 0.654, 0.7803], ["Hf", 0.5823, 0.1158, 0.7696], ["O", 0.249, 0.6607, 0.7386], ["Sr", 0.0909, 0.0607, 0.7242], ["O", 0.197, 0.9029, 0.6051], ["Sr", 0.9661, 0.7137, 0.9021], ["O", 0.1142, 0.142, 0.9805], ["Sr", 0.0857, 0.2158, 0.5305], ["Sr", 0.4269, 0.7267, 0.5049], ["O", 0.1282, 0.953, 0.8338], ["O", 0.9215, 0.1528, 0.7869], ["O", 0.1903, 0.8329, 0.5286], ["Sr", 0.9058, 0.81, 0.7062], ["O", 0.033, 0.0845, 0.5758], ["Hf", 0.3683, 0.2763, 0.5764], ["O", 0.3694, 0.427, 0.5659], ["Sr", 0.0152, 0.5279, 0.8366], ["O", 0.9113, 0.3042, 0.5337], ["O", 0.469, 0.4774, 0.4789], ["O", 0.5816, 0.2434, 0.7406], ["O", 0.4654, 0.4341, 0.7918], ["O", 0.0473, 0.5148, 0.4889], ["O", 0.151, 0.1031, 0.4694], ["Sr", 0.833, 0.0173, 0.5], ["O", 0.5839, 0.0453, 0.6806], ["O", 0.4697, 0.1981, 0.5477], ["O", 0.9337, 0.9529, 0.7522], ["O", 0.6436, 0.6714, 0.9839], ["Sr", 0.3256, 0.5763, 0.7983], ["O", 0.6016, 0.0209, 0.6004], ["O", 0.5191, 0.604, 0.74], ["Hf", 0.1346, 0.5645, 0.6332], ["O", 0.6976, 0.7947, 0.744], ["O", 0.1323, 0.67, 0.8641], ["O", 0.528, 0.5807, 0.55], ["O", 0.2635, 0.6629, 0.4725], ["O", 0.697, 0.4512, 0.7744], ["Hf", 0.4003, 0.5715, 0.5925], ["O", 0.8355, 0.5978, 0.7139], ["Sr", 0.7224, 0.231, 0.9301], ["Hf", 0.8013, 0.4516, 0.7301], ["O", 0.98, 0.9059, 0.6276], ["Sr", 0.8152, 0.302, 0.8141], ["Sr", 0.2448, 0.0791, 0.617], ["O", 0.0165, 0.3278, 0.8341], ["O", 0.4027, 0.0089, 0.6397], ["O", 0.5211, 0.8158, 0.6907], ["O", 0.7656, 0.6804, 0.8998], ["Sr", 0.0522, 0.5686, 0.7266], ["Sr", 0.0256, 0.8888, 0.5577], ["Sr", 0.3024, 0.8097, 0.9654], ["Sr", 0.4354, 0.4251, 0.9167], ["O", 0.9342, 0.8109, 0.9621], ["O", 0.865, 0.1525, 0.8901], ["O", 0.2009, 0.4209, 0.8017], ["Hf", 0.5411, 0.4491, 0.7439], ["O", 0.3927, 0.7508, 0.825], ["Sr", 0.5268, 0.3848, 0.657], ["O", 0.7778, 0.1764, 0.4647], ["Sr", 0.6841, 0.5734, 0.5961], ["Sr", 0.7274, 0.8178, 0.944], ["O", 0.5214, 0.9721, 0.7532], ["O", 0.2562, 0.8055, 0.6789], ["Sr", 0.4949, 0.7091, 0.8828], ["O", 0.9428, 0.2986, 0.964], ["Sr", 0.478, 0.271, 0.4861], ["O", 0.7419, 0.5963, 0.5292], ["Hf", 0.7585, 0.7874, 0.856], ["Hf", 0.1859, 0.3243, 0.8488], ["Hf", 0.7891, 0.7626, 0.5389], ["O", 0.6544, 0.691, 0.8261], ["Sr", 0.4898, 0.0109, 0.9327], ["O", 0.8328, 0.9106, 0.5522], ["O", 0.8604, 0.3329, 0.7029], ["Hf", 0.1747, 0.7982, 0.7292], ["O", 0.1476, 0.4518, 0.8814], ["Sr", 0.0582, 0.3065, 0.769], ["O", 0.9203, 0.5227, 0.9065], ["O", 0.3032, 0.7268, 0.9107], ["O", 0.8883, 0.7014, 0.8343], ["Sr", 0.5097, 0.8487, 0.6154], ["Sr", 0.995, 0.8433, 0.8074], ["O", 0.068, 0.6788, 0.6692], ["Hf", 0.7842, 0.2825, 0.5044], ["O", 0.5916, 0.529, 0.8985], ["Sr", 0.7228, 0.0351, 0.8684], ["O", 0.3462, 0.2905, 0.8721], ["O", 0.9986, 0.9394, 0.4861], ["O", 0.0983, 0.1211, 0.6578], ["O", 0.7309, 0.1623, 0.5348], ["O", 0.0948, 0.6415, 0.9772], ["Sr", 0.7706, 0.9291, 0.6143], ["Hf", 0.5258, 0.1083, 0.6359], ["Hf", 0.4462, 0.1746, 0.8591], ["O", 0.1983, 0.2326, 0.7288], ["Sr", 0.9271, 0.504, 0.5494], ["O", 0.853, 0.1296, 0.6359], ["O", 0.6238, 0.2351, 0.6389], ["Sr", 0.386, 0.9483, 0.7019], ["O", 0.7595, 0.4064, 0.8677], ["Sr", 0.7585, 0.2474, 0.5931], ["Sr", 0.2986, 0.9821, 0.5069], ["O", 0.236, 0.9296, 0.7496], ["O", 0.3791, 0.7206, 0.6125], ["O", 0.3773, 0.0496, 0.8748], ["O", 0.5999, 0.1529, 0.98], ["O", 0.8602, 0.8771, 0.8899], ["O", 0.456, 0.1518, 0.8043], ["O", 0.3628, 0.5459, 0.8681], ["Sr", 0.2509, 0.1988, 0.9338], ["Sr", 0.7294, 0.1908, 0.6923], ["O", 0.6555, 0.4567, 0.7014], ["O", 0.6357, 0.8619, 0.8826], ["O", 0.3786, 0.8745, 0.4567], ["O", 0.9223, 0.462, 0.7691], ["O", 0.0768, 0.8889, 0.6944], ["Hf", 0.7522, 0.5222, 0.9053], ["Hf", 0.6406, 0.9111, 0.7108], ["Sr", 0.2522, 0.3361, 0.6785], ["Sr", 0.9659, 0.3217, 0.8979], ["Sr", 0.2497, 0.824, 0.8584], ["Hf", 0.613, 0.527, 0.5092], ["O", 0.8073, 0.4304, 0.6019], ["O", 0.4001, 0.8702, 0.5521], ["O", 0.4172, 0.4033, 0.7121], ["O", 0.3129, 0.6409, 0.5499], ["Sr", 0.6532, 0.6602, 0.6938], ["O", 0.15, 0.7064, 0.6039], ["Sr", 0.3762, 0.6494, 0.6856], ["O", 0.861, 0.3797, 0.4581], ["Sr", 0.2814, 0.0297, 0.8057], ["Sr", 0.5291, 0.7778, 0.7812], ["O", 0.741, 0.8588, 0.6735]]}, "definitions": "The barrier for holes is the channel's valence edge less the insulator's, and that for electrons is the insulator's conduction edge less the channel's. By our own rule, the glass's valence edge passes over one filled level for every 20 anions, which in oxides usually puts it 0.2 to 0.7 eV under the highest, and with nitrogen can put it further. Its conduction edge passes over up to as many empty levels that are spread over fewer than ten atoms.", "notes_on_the_results": {"caveats": ["The channel has next to no gap in this calculation, and any that the real one has would lower the barrier for electrons."]}, "run_times": ["r²SCAN and HSE06 on the channel's crystal in our DFT code (8 atoms): 296 s on 16 vCPUs (Intel Xeon).", "melt, quench and vibrations of the glass with PET-MAD, 6 runs (99 atoms): 1,727 to 2,499 s each on 4 vCPUs (AMD EPYC).", "r²SCAN relaxation of the glass in our DFT code, 6 runs (99 atoms): 224 to 1,028 s each on 16 vCPUs (AMD EPYC, Intel Xeon).", "levels of the glass in our DFT code, once with HSE06 and twice with dielectric-dependent PBE0, 6 runs (99 atoms): 492 to 1,170 s each on 16 vCPUs (AMD EPYC, Intel Xeon).", "melt and quench of the insulator on the channel with PET-MAD, 10 runs (261 atoms): 684 to 2,355 s each on 16 vCPUs (AMD EPYC, Intel Xeon).", "r²SCAN relaxation of the stack in our DFT code, 10 runs (261 atoms): 625 to 1,396 s each on 16 vCPUs (AMD EPYC, Intel Xeon)."]}